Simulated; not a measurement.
{"formula": "Cs2CeSc2Se6", "space_group": "C2/m", "property": "band gap", "method": {"name": "HSE06, without phonons or spin–orbit coupling, but for the values that name the coupling", "program": "dft", "known_error": "In our three tests on gaps that end in an empty f level, HSE06 without spin–orbit coupling lay 0 to 1.1 eV above the measured optical gap."}, "notes": ["The change that spin–orbit coupling makes to the gap is from HSE06 made self-consistent with it.", "Coordinates of k are in the reciprocal axes of the conventional cell.", "The remaining notes are on the crystal's structure and ground state.", "r²SCAN leaves the 4f electron of trivalent Ce at the Fermi level, which can make an insulator a metal. A partly filled 4f shell has several states in r²SCAN, and a calculation can end in one that is up to 0.1 eV per atom above the lowest."], "caution": "The crystal's structure or ground state is in some doubt; see the notes after the results.", "values": {"band_gap_eV": 1.96, "gap_type": "indirect", "valence_top_at": "Γ", "conduction_bottom_at": "zone-boundary point k = (0, 1, 0)", "least_direct_gap_eV": 2.03, "least_direct_gap_at": "zone-boundary point k = (0, 0, 0.5)", "band_gap_with_spin_orbit_eV": 1.75, "least_direct_gap_with_spin_orbit_eV": 1.84}, "structure": {"cell": {"a": 6.934, "b": 12.087, "c": 8.755, "beta": 105.1}, "sites": [["Cs", "4g", 0, 0.1648, 0], ["Ce", "2c", 0, 0, 0.5], ["Sc", "4h", 0, 0.3331, 0.5], ["Se", "4i", 0.2886, 0, 0.3204], ["Se", "8j", 0.2317, 0.1723, 0.6787]], "relaxed_in": "r²SCAN+rVV10", "starting_structure": "a calculated one from the Alexandria database"}, "ground_state": {"method": "r²SCAN+rVV10", "program": "dft", "energy_above_hull_meV_per_atom": 17, "band_gap_eV": 1.06, "magnetic_order": "none"}, "notes_on_the_results": {"notes": ["The remaining notes are on the crystal's structure and ground state.", "Its Ce comes out tetravalent, with no moment, which is doubtful in a compound without N, O, F or Cl: in our tests Ce was trivalent in all 30 such compounds that had a gap and a measured structure, though most of their formulas ask for that. So the real crystal, if it exists, may have moments on Ce, and then a narrower gap or none, whatever the method's usual error."]}, "run_times": {"this_property": ["HSE06 single point with band energies, 2 runs (11 atoms): 2.5 min (12 k-points, bands at 5 k-points) and 9.2 min (45 k-points, bands at 6 k-points) on 16 vCPUs (Intel Xeon).", "r²SCAN+SOC single point with band energies (11 atoms, 18 k-points, with a search for the band edges over many further k-points): 9 s on 16 vCPUs (Intel Xeon).", "HSE06+SOC single point with band energies (11 atoms, 12 k-points, bands at 1 k-point): 3.4 min on 32 vCPUs (Intel Xeon).", "r²SCAN single point, 2 runs (11 atoms): 22 s (30 k-points) and 40 s (108 k-points) on 4 vCPUs (Intel Xeon).", "r²SCAN single point with band energies (11 atoms, 30 k-points, bands at 77 k-points): 11 s on 16 vCPUs (Intel Xeon).", "r²SCAN single point with band energies (11 atoms, 30 k-points, bands at 46 k-points): 32 s on 4 vCPUs (Intel Xeon).", "Together these used 5.1 vCPU-hours."]}}